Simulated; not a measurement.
{"material": "amorphous Ta₀.₇Y₀.₃O₂.₂ on Ge", "family": "amorphous insulators on silicon, germanium and other cubic channels", "design": {"channel": "Ge", "host": "Ta", "guest": "Y", "share": 0.3, "nitrogen": 0}, "what": "one periodic stack of amorphous Ta₀.₇Y₀.₃O₂.₂ and Ge(001), with two interfaces", "formula": "Ta28Y12Ge88O104", "method": "A stack is periodic, with two abrupt interfaces on Ge(001), and has no native oxide, interlayer, hydrogen or fixed charge. The insulator has just enough extra anions to take the electrons of the faces' cut bonds. The insulator was melted and quenched between the faces by the learned potential PET-MAD, with every mass set to 25 u, under restraints that keep the channel whole, its back bonds free of anions, the anions apart and the film unpolarised. Then r²SCAN relaxed it for up to about eight steps at one k-point, with the channel's inner planes held, and lined up the two sides by the potentials at their atoms. The insulator's edges are medians over 6 cells of the glass alone, which PET-MAD quenched and r²SCAN relaxed. They are from PBE0 with 1/ε∞ of exact exchange, in one snapshot of PET-MAD's zero-point and 300 K vibrations. The channel's edges are HSE06's at r²SCAN's lattice, with the valence edge raised as spin–orbit coupling raises r²SCAN's. The code is our DFT code, but for the channel's lattice and spin–orbit shift and the glass's ε∞, which are VASP's.", "check_against_measurements": {"summary": "This method failed its check, against internal photoemission from one group on 12 channels and photoemission from seven groups on silicon. Between channels, a change in the insulator's conduction edge over the channel's valence edge was 0.68 eV off (root mean square), where 0.5 was allowed and predicting no change gives 0.70. A change of insulator was 0.69 eV off for electrons, against 0.64, and 0.87 for holes, against 0.92. Without silica, both were about twice as far off as predicting no change. Against internal photoemission, the conduction edges of insulators other than silica lay 0.5 eV too low on silicon, on average, and 0.5 eV too high on germanium. Barriers for holes were 0.7 eV too high on average, and Al₂O₃'s and HfO₂'s on silicon 0.9 to 2.3 eV too high. Nine of the alloy channels weren't compared, SiGe among them. The channel's gap, which the barrier for electrons subtracts, is unchecked, as are the density, the permittivity and the bonds.", "properties": {}}, "caveats": ["The potential feels no long-range field, and it sets where the ions near the interface end up, and so the interface's dipole. Melting eight pairs again in r²SCAN moved their mean barriers by up to 0.7 eV, and the standard errors leave that out.", "A stack has a gap if r²SCAN gives it over 0.3 eV at its one k-point. The others are averaged in, and the mean is unsound if they are the majority.", "By our own rule, a cell is partly crystallised if its cations' strongest Bragg peak is over half a perfect crystal's. Glassy ones have 0.15 to 0.4 of it, and some lie between.", "The hybrid's gaps of these glasses can miss those of real films by about 2 eV either way. Silica's is 9.9 eV against a measured 8.9 (Afanas'ev and Stesmans, 2000)."], "this_stack": {"electron_barrier_ev": 1.842, "hole_barrier_ev": 3.396, "r2scan_gap_at_one_k_point_ev": 0.831}, "mean_of_all_stacks": {"electron_barrier_ev": 1.886, "hole_barrier_ev": 3.35, "percent_with_a_gap": 100.0}, "partly_crystallised": false, "strongest_bragg_peak_of_the_cations": 0.228, "mean_atom_of_the_channel_faces": {"bonds_to_insulator_anions": 2.188, "bonds_to_insulator_cations": 0.0, "bonds_along_the_face": 0.0, "share_with_under_four_bonds": 0.0}, "largest_force_left_ev_angstrom": 0.064, "quench_ps": 13.8, "structure_from_learned_potential": {"lattice_angstrom": [[11.361, 0.0, 0.0], [0.0, 11.361, 0.0], [0.0, 0.0, 33.776]], "sites_fractional": [["Ge", 0.0401, 0.9992, 0.4221], ["Ge", 0.2261, 0.2272, 0.4243], ["Ge", 0.9863, 0.5101, 0.4216], ["Ge", 0.2724, 0.7707, 0.4041], ["Ge", 0.4634, 0.975, 0.4231], ["Ge", 0.7778, 0.2704, 0.4256], ["Ge", 0.5306, 0.5219, 0.4219], ["Ge", 0.727, 0.7388, 0.4211], ["Ge", 0.1259, 0.3813, 0.383], ["Ge", 0.3764, 0.1304, 0.3809], ["Ge", 0.1336, 0.8879, 0.369], ["Ge", 0.3916, 0.6195, 0.3758], ["Ge", 0.6404, 0.3787, 0.3809], ["Ge", 0.8878, 0.1238, 0.385], ["Ge", 0.6169, 0.8797, 0.3807], ["Ge", 0.8708, 0.6365, 0.3776], ["Ge", 0.0033, 0.2515, 0.3392], ["Ge", 0.2608, 0.015, 0.3334], ["Ge", 0.0007, 0.7536, 0.3355], ["Ge", 0.2525, 0.4988, 0.338], ["Ge", 0.506, 0.2552, 0.3395], ["Ge", 0.7533, 0.0042, 0.3407], ["Ge", 0.5056, 0.7537, 0.3353], ["Ge", 0.7538, 0.5038, 0.3364], ["Ge", 0.125, 0.125, 0.2943], ["Ge", 0.375, 0.375, 0.2943], ["Ge", 0.125, 0.625, 0.2943], ["Ge", 0.375, 0.875, 0.2943], ["Ge", 0.625, 0.125, 0.2943], ["Ge", 0.875, 0.375, 0.2943], ["Ge", 0.625, 0.625, 0.2943], ["Ge", 0.875, 0.875, 0.2943], ["Ge", 0.0, 0.0, 0.2523], ["Ge", 0.25, 0.25, 0.2523], ["Ge", 0.0, 0.5, 0.2523], ["Ge", 0.25, 0.75, 0.2523], ["Ge", 0.5, 0.0, 0.2523], ["Ge", 0.75, 0.25, 0.2523], ["Ge", 0.5, 0.5, 0.2523], ["Ge", 0.75, 0.75, 0.2523], ["Ge", 0.125, 0.375, 0.2102], ["Ge", 0.375, 0.125, 0.2102], ["Ge", 0.125, 0.875, 0.2102], ["Ge", 0.375, 0.625, 0.2102], ["Ge", 0.625, 0.375, 0.2102], ["Ge", 0.875, 0.125, 0.2102], ["Ge", 0.625, 0.875, 0.2102], ["Ge", 0.875, 0.625, 0.2102], ["Ge", 0.0, 0.25, 0.1682], ["Ge", 0.25, 0.0, 0.1682], ["Ge", 0.0, 0.75, 0.1682], ["Ge", 0.25, 0.5, 0.1682], ["Ge", 0.5, 0.25, 0.1682], ["Ge", 0.75, 0.0, 0.1682], ["Ge", 0.5, 0.75, 0.1682], ["Ge", 0.75, 0.5, 0.1682], ["Ge", 0.125, 0.125, 0.1261], ["Ge", 0.375, 0.375, 0.1261], ["Ge", 0.125, 0.625, 0.1261], ["Ge", 0.375, 0.875, 0.1261], ["Ge", 0.625, 0.125, 0.1261], ["Ge", 0.875, 0.375, 0.1261], ["Ge", 0.625, 0.625, 0.1261], ["Ge", 0.875, 0.875, 0.1261], ["Ge", 0.0052, 0.9949, 0.0847], ["Ge", 0.2537, 0.2485, 0.0832], ["Ge", 0.0027, 0.5017, 0.0822], ["Ge", 0.2454, 0.7537, 0.0816], ["Ge", 0.5005, 0.0007, 0.0815], ["Ge", 0.7498, 0.2485, 0.0842], ["Ge", 0.5002, 0.4984, 0.0852], ["Ge", 0.7568, 0.7462, 0.0849], ["Ge", 0.1362, 0.382, 0.0418], ["Ge", 0.3683, 0.1209, 0.0375], ["Ge", 0.1031, 0.8627, 0.0372], ["Ge", 0.3849, 0.631, 0.0444], ["Ge", 0.6147, 0.3643, 0.0436], ["Ge", 0.8864, 0.1291, 0.0461], ["Ge", 0.6385, 0.8736, 0.0445], ["Ge", 0.8784, 0.6288, 0.0393], ["Ge", 0.0248, 0.2373, 0.0043], ["Ge", 0.2119, 0.0134, 0.9985], ["Ge", 0.9433, 0.7683, 0.9829], ["Ge", 0.278, 0.4977, 0.0015], ["Ge", 0.4698, 0.2751, 0.9963], ["Ge", 0.7714, 0.9977, 0.0057], ["Ge", 0.5229, 0.7441, 0.0029], ["Ge", 0.725, 0.5108, 0.0074], ["O", 0.711, 0.0413, 0.5127], ["Ta", 0.472, 0.5294, 0.6456], ["Y", 0.8875, 0.4122, 0.5088], ["Ta", 0.48, 0.5278, 0.8397], ["O", 0.3232, 0.478, 0.532], ["O", 0.4046, 0.0273, 0.7383], ["O", 0.2672, 0.8363, 0.7904], ["O", 0.5992, 0.1719, 0.7804], ["Ta", 0.6441, 0.146, 0.9247], ["Ta", 0.6247, 0.1429, 0.4822], ["O", 0.9088, 0.0331, 0.5648], ["O", 0.799, 0.8125, 0.4584], ["O", 0.7259, 0.4931, 0.5455], ["O", 0.9442, 0.8855, 0.8879], ["O", 0.0623, 0.7558, 0.9476], ["Ta", 0.6964, 0.6468, 0.7146], ["O", 0.5662, 0.902, 0.8249], ["O", 0.5155, 0.0662, 0.6023], ["O", 0.2475, 0.9634, 0.949], ["O", 0.6559, 0.7488, 0.7557], ["O", 0.9557, 0.3284, 0.8765], ["O", 0.9881, 0.5264, 0.9271], ["O", 0.8881, 0.4012, 0.4406], ["O", 0.2266, 0.5782, 0.9602], ["O", 0.5628, 0.7695, 0.5925], ["O", 0.3795, 0.5051, 0.6927], ["Ta", 0.0018, 0.6794, 0.5758], ["O", 0.0122, 0.2934, 0.7008], ["O", 0.3904, 0.1457, 0.8161], ["Ta", 0.2362, 0.3451, 0.8603], ["O", 0.1901, 0.4757, 0.8881], ["O", 0.8715, 0.9178, 0.9715], ["Ta", 0.2263, 0.024, 0.5964], ["O", 0.0801, 0.0766, 0.8698], ["Y", 0.2482, 0.781, 0.6433], ["O", 0.3199, 0.8948, 0.5856], ["Ta", 0.4394, 0.1732, 0.7623], ["O", 0.8274, 0.1265, 0.8591], ["O", 0.3786, 0.2583, 0.5548], ["O", 0.7093, 0.9919, 0.9084], ["O", 0.2151, 0.8525, 0.7039], ["O", 0.3327, 0.6219, 0.83], ["O", 0.7914, 0.9004, 0.8088], ["O", 0.0372, 0.25, 0.6102], ["O", 0.3941, 0.8581, 0.9961], ["O", 0.6133, 0.5239, 0.6082], ["Ta", 0.7284, 0.3876, 0.5908], ["Y", 0.1535, 0.6452, 0.8039], ["O", 0.5122, 0.6403, 0.528], ["O", 0.7207, 0.759, 0.8757], ["O", 0.5501, 0.6785, 0.8287], ["Y", 0.1353, 0.9079, 0.8954], ["O", 0.1622, 0.6905, 0.5873], ["O", 0.9589, 0.5296, 0.5614], ["O", 0.0029, 0.2571, 0.5132], ["O", 0.5471, 0.7811, 0.9488], ["Ta", 0.8553, 0.4994, 0.8307], ["O", 0.9089, 0.7623, 0.6105], ["Ta", 0.3578, 0.4358, 0.7432], ["O", 0.3734, 0.6248, 0.618], ["O", 0.6916, 0.9205, 0.6439], ["O", 0.1488, 0.6998, 0.428], ["O", 0.5265, 0.2427, 0.9489], ["Ta", 0.1219, 0.6125, 0.9176], ["Y", 0.3282, 0.6593, 0.5503], ["O", 0.6784, 0.0886, 0.9775], ["O", 0.1198, 0.9486, 0.6273], ["Ta", 0.9346, 0.2739, 0.6536], ["Ta", 0.8777, 0.3873, 0.9226], ["Ta", 0.806, 0.8575, 0.9106], ["Ta", 0.3888, 0.3589, 0.502], ["O", 0.4941, 0.3034, 0.7312], ["O", 0.0516, 0.7306, 0.7565], ["O", 0.3683, 0.3868, 0.8339], ["Ta", 0.989, 0.1767, 0.5597], ["O", 0.1293, 0.2889, 0.8239], ["O", 0.4523, 0.4585, 0.4618], ["O", 0.7898, 0.6351, 0.8088], ["O", 0.7588, 0.2595, 0.9204], ["O", 0.0279, 0.8987, 0.4644], ["O", 0.8623, 0.1341, 0.6544], ["Ta", 0.0041, 0.7487, 0.7047], ["O", 0.2762, 0.2826, 0.471], ["O", 0.6191, 0.4404, 0.8298], ["O", 0.4416, 0.3668, 0.6325], ["O", 0.7611, 0.4675, 0.9583], ["O", 0.8221, 0.7223, 0.9464], ["O", 0.0011, 0.5789, 0.4717], ["Ta", 0.0783, 0.7362, 0.4776], ["Ta", 0.6893, 0.7769, 0.8131], ["Ta", 0.4018, 0.1069, 0.8711], ["O", 0.34, 0.7851, 0.9041], ["O", 0.3702, 0.387, 0.981], ["O", 0.3, 0.2211, 0.8924], ["Ta", 0.2594, 0.9378, 0.7467], ["O", 0.6602, 0.1411, 0.4276], ["O", 0.8167, 0.3901, 0.64], ["Y", 0.6585, 0.6089, 0.9211], ["O", 0.2225, 0.5031, 0.7622], ["O", 0.7464, 0.7485, 0.5406], ["O", 0.5692, 0.1515, 0.87], ["O", 0.7937, 0.4974, 0.8845], ["Y", 0.3981, 0.8008, 0.8384], ["O", 0.9617, 0.1566, 0.7922], ["O", 0.496, 0.0351, 0.4698], ["O", 0.9869, 0.7668, 0.5279], ["O", 0.8309, 0.3745, 0.7971], ["O", 0.5326, 0.2688, 0.5029], ["O", 0.612, 0.2779, 0.5918], ["O", 0.4766, 0.4979, 0.7735], ["O", 0.2147, 0.7301, 0.5041], ["O", 0.9592, 0.3091, 0.9638], ["O", 0.0116, 0.534, 0.8268], ["O", 0.5006, 0.5406, 0.8938], ["Y", 0.6485, 0.3701, 0.773], ["O", 0.4725, 0.0256, 0.9204], ["Y", 0.69, 0.0562, 0.824], ["O", 0.355, 0.8655, 0.4361], ["Ta", 0.446, 0.2234, 0.6016], ["O", 0.1354, 0.1103, 0.4414], ["O", 0.7111, 0.4975, 0.7303], ["O", 0.7569, 0.2704, 0.4786], ["Ta", 0.407, 0.8826, 0.9409], ["O", 0.1417, 0.0978, 0.5557], ["O", 0.9614, 0.898, 0.69], ["O", 0.2945, 0.2734, 0.7549], ["O", 0.1157, 0.1296, 0.982], ["O", 0.5771, 0.6328, 0.6763], ["Ta", 0.5436, 0.9095, 0.6227], ["Ta", 0.9745, 0.178, 0.8463], ["O", 0.6334, 0.6251, 0.442], ["Y", 0.8352, 0.8969, 0.5133], ["O", 0.1013, 0.6781, 0.6683], ["Ta", 0.6367, 0.6481, 0.5604], ["O", 0.4316, 0.8686, 0.6584], ["O", 0.6147, 0.6096, 0.9886], ["O", 0.3085, 0.1441, 0.6241], ["O", 0.3136, 0.973, 0.8634], ["Y", 0.0938, 0.2392, 0.758], ["O", 0.8433, 0.2931, 0.5657], ["O", 0.1313, 0.7147, 0.8729], ["Y", 0.8846, 0.9448, 0.6342], ["O", 0.8486, 0.6793, 0.6975], ["O", 0.1573, 0.0581, 0.7525]]}, "structure_after_r2scan": {"lattice_angstrom": [[11.361, 0.0, 0.0], [0.0, 11.361, 0.0], [0.0, 0.0, 33.776]], "sites_fractional": [["Ge", 0.041, 0.9936, 0.4212], ["Ge", 0.2243, 0.2228, 0.4225], ["Ge", 0.9823, 0.5011, 0.4207], ["Ge", 0.2726, 0.7665, 0.4032], ["Ge", 0.4606, 0.971, 0.4213], ["Ge", 0.7738, 0.2625, 0.4239], ["Ge", 0.5296, 0.5162, 0.42], ["Ge", 0.7262, 0.7306, 0.4193], ["Ge", 0.1247, 0.3778, 0.3828], ["Ge", 0.3754, 0.1277, 0.3805], ["Ge", 0.1338, 0.883, 0.3683], ["Ge", 0.3906, 0.6155, 0.3754], ["Ge", 0.6404, 0.3745, 0.3802], ["Ge", 0.8873, 0.1184, 0.3851], ["Ge", 0.6169, 0.8758, 0.381], ["Ge", 0.8712, 0.631, 0.3772], ["Ge", 0.0013, 0.2485, 0.3388], ["Ge", 0.2593, 0.0134, 0.3329], ["Ge", 0.9992, 0.7507, 0.3348], ["Ge", 0.2505, 0.4965, 0.3373], ["Ge", 0.5049, 0.2532, 0.3385], ["Ge", 0.7516, 0.0018, 0.3401], ["Ge", 0.5043, 0.7521, 0.335], ["Ge", 0.7521, 0.5014, 0.3354], ["Ge", 0.125, 0.125, 0.2943], ["Ge", 0.375, 0.375, 0.2943], ["Ge", 0.125, 0.625, 0.2943], ["Ge", 0.375, 0.875, 0.2943], ["Ge", 0.625, 0.125, 0.2943], ["Ge", 0.875, 0.375, 0.2943], ["Ge", 0.625, 0.625, 0.2943], ["Ge", 0.875, 0.875, 0.2943], ["Ge", 0.0, 0.0, 0.2523], ["Ge", 0.25, 0.25, 0.2523], ["Ge", 0.0, 0.5, 0.2523], ["Ge", 0.25, 0.75, 0.2523], ["Ge", 0.5, 0.0, 0.2523], ["Ge", 0.75, 0.25, 0.2523], ["Ge", 0.5, 0.5, 0.2523], ["Ge", 0.75, 0.75, 0.2523], ["Ge", 0.125, 0.375, 0.2102], ["Ge", 0.375, 0.125, 0.2102], ["Ge", 0.125, 0.875, 0.2102], ["Ge", 0.375, 0.625, 0.2102], ["Ge", 0.625, 0.375, 0.2102], ["Ge", 0.875, 0.125, 0.2102], ["Ge", 0.625, 0.875, 0.2102], ["Ge", 0.875, 0.625, 0.2102], ["Ge", 0.0, 0.25, 0.1682], ["Ge", 0.25, 0.0, 0.1682], ["Ge", 0.0, 0.75, 0.1682], ["Ge", 0.25, 0.5, 0.1682], ["Ge", 0.5, 0.25, 0.1682], ["Ge", 0.75, 0.0, 0.1682], ["Ge", 0.5, 0.75, 0.1682], ["Ge", 0.75, 0.5, 0.1682], ["Ge", 0.125, 0.125, 0.1261], ["Ge", 0.375, 0.375, 0.1261], ["Ge", 0.125, 0.625, 0.1261], ["Ge", 0.375, 0.875, 0.1261], ["Ge", 0.625, 0.125, 0.1261], ["Ge", 0.875, 0.375, 0.1261], ["Ge", 0.625, 0.625, 0.1261], ["Ge", 0.875, 0.875, 0.1261], ["Ge", 0.0031, 0.9957, 0.0845], ["Ge", 0.2516, 0.2482, 0.0832], ["Ge", 0.0009, 0.502, 0.0828], ["Ge", 0.2423, 0.7545, 0.0818], ["Ge", 0.4979, 0.0019, 0.082], ["Ge", 0.7478, 0.2487, 0.0846], ["Ge", 0.4979, 0.4986, 0.0854], ["Ge", 0.7547, 0.7476, 0.0853], ["Ge", 0.1288, 0.3785, 0.0418], ["Ge", 0.3627, 0.1168, 0.0369], ["Ge", 0.0959, 0.8594, 0.0368], ["Ge", 0.3789, 0.629, 0.0441], ["Ge", 0.609, 0.3601, 0.0438], ["Ge", 0.8802, 0.1273, 0.0452], ["Ge", 0.6326, 0.8721, 0.0446], ["Ge", 0.8722, 0.6257, 0.0394], ["Ge", 0.0191, 0.2337, 0.0035], ["Ge", 0.2028, 0.0097, 0.9995], ["Ge", 0.9307, 0.7625, 0.9825], ["Ge", 0.2702, 0.4933, 0.0026], ["Ge", 0.4603, 0.2731, 0.9977], ["Ge", 0.7649, 0.9939, 0.0055], ["Ge", 0.518, 0.7411, 0.0038], ["Ge", 0.7166, 0.5082, 0.0095], ["O", 0.7095, 0.0311, 0.5091], ["Ta", 0.4606, 0.5063, 0.6452], ["Y", 0.8826, 0.3911, 0.5083], ["Ta", 0.4631, 0.5027, 0.843], ["O", 0.3231, 0.472, 0.5316], ["O", 0.3896, 0.0013, 0.7394], ["O", 0.2529, 0.8121, 0.7912], ["O", 0.5813, 0.1436, 0.7829], ["Ta", 0.6284, 0.1401, 0.9246], ["Ta", 0.6195, 0.1365, 0.481], ["O", 0.8957, 0.0112, 0.5663], ["O", 0.7992, 0.7965, 0.4583], ["O", 0.7179, 0.4706, 0.5446], ["O", 0.9203, 0.8718, 0.8862], ["O", 0.0473, 0.7501, 0.9462], ["Ta", 0.6789, 0.6211, 0.7166], ["O", 0.5414, 0.8761, 0.827], ["O", 0.4934, 0.0426, 0.5953], ["O", 0.2309, 0.9503, 0.95], ["O", 0.6335, 0.7223, 0.7576], ["O", 0.9309, 0.33, 0.8737], ["O", 0.9764, 0.52, 0.9269], ["O", 0.8862, 0.3915, 0.4403], ["O", 0.212, 0.5712, 0.9613], ["O", 0.5328, 0.7376, 0.588], ["O", 0.3729, 0.4802, 0.6932], ["Ta", 0.9938, 0.6621, 0.5739], ["O", 0.0001, 0.2687, 0.6997], ["O", 0.3682, 0.1199, 0.8176], ["Ta", 0.214, 0.3279, 0.8624], ["O", 0.1738, 0.4623, 0.8892], ["O", 0.8593, 0.9129, 0.9702], ["Ta", 0.2284, 0.9965, 0.5936], ["O", 0.0489, 0.0726, 0.8719], ["Y", 0.2318, 0.7521, 0.644], ["O", 0.3238, 0.8657, 0.5807], ["Ta", 0.4226, 0.1462, 0.7646], ["O", 0.8017, 0.131, 0.8555], ["O", 0.3659, 0.2462, 0.5526], ["O", 0.6921, 0.9855, 0.904], ["O", 0.1994, 0.8255, 0.7043], ["O", 0.3151, 0.5961, 0.8315], ["O", 0.7673, 0.8786, 0.8104], ["O", 0.027, 0.2277, 0.6099], ["O", 0.3836, 0.85, 0.9973], ["O", 0.5993, 0.5016, 0.6061], ["Ta", 0.7167, 0.3643, 0.59], ["Y", 0.1414, 0.6253, 0.8023], ["O", 0.5096, 0.6178, 0.5226], ["O", 0.6996, 0.7457, 0.8778], ["O", 0.531, 0.654, 0.8324], ["Y", 0.1091, 0.8996, 0.8966], ["O", 0.1537, 0.6736, 0.5858], ["O", 0.9505, 0.5121, 0.5599], ["O", 0.9947, 0.2331, 0.5139], ["O", 0.5399, 0.7776, 0.9501], ["Ta", 0.8442, 0.4791, 0.8333], ["O", 0.9013, 0.7442, 0.6089], ["Ta", 0.3468, 0.412, 0.7439], ["O", 0.3579, 0.6012, 0.6192], ["O", 0.6651, 0.8963, 0.6356], ["O", 0.1509, 0.6955, 0.4278], ["O", 0.5128, 0.234, 0.95], ["Ta", 0.1118, 0.6047, 0.9178], ["Y", 0.33, 0.6573, 0.5505], ["O", 0.6695, 0.0768, 0.9753], ["O", 0.1293, 0.9209, 0.6264], ["Ta", 0.922, 0.2506, 0.6528], ["Ta", 0.8619, 0.3825, 0.9238], ["Ta", 0.7851, 0.8479, 0.9112], ["Ta", 0.3858, 0.355, 0.5003], ["O", 0.4801, 0.2799, 0.7347], ["O", 0.0363, 0.7119, 0.7554], ["O", 0.3495, 0.3624, 0.8371], ["Ta", 0.9799, 0.1529, 0.5603], ["O", 0.1101, 0.277, 0.8237], ["O", 0.4507, 0.451, 0.4597], ["O", 0.7682, 0.6125, 0.8125], ["O", 0.744, 0.2534, 0.9209], ["O", 0.0276, 0.8921, 0.4635], ["O", 0.8482, 0.1113, 0.6536], ["Ta", 0.9872, 0.7275, 0.7037], ["O", 0.272, 0.2803, 0.4695], ["O", 0.5988, 0.4117, 0.8324], ["O", 0.4291, 0.345, 0.6312], ["O", 0.7531, 0.4619, 0.9604], ["O", 0.8067, 0.7154, 0.948], ["O", 0.0021, 0.5709, 0.4696], ["Ta", 0.0765, 0.7291, 0.4765], ["Ta", 0.6668, 0.7535, 0.8145], ["Ta", 0.3791, 0.0897, 0.8737], ["O", 0.3331, 0.759, 0.9084], ["O", 0.3632, 0.3851, 0.9813], ["O", 0.2736, 0.2011, 0.8944], ["Ta", 0.2449, 0.9116, 0.747], ["O", 0.6512, 0.1403, 0.4263], ["O", 0.803, 0.3665, 0.6393], ["Y", 0.6414, 0.5996, 0.9229], ["O", 0.2091, 0.4803, 0.7613], ["O", 0.7346, 0.7327, 0.5418], ["O", 0.5441, 0.1422, 0.8713], ["O", 0.7748, 0.4912, 0.8864], ["Y", 0.3747, 0.7756, 0.8425], ["O", 0.9501, 0.1376, 0.7914], ["O", 0.4914, 0.0308, 0.4684], ["O", 0.9792, 0.7512, 0.5265], ["O", 0.8187, 0.3573, 0.7984], ["O", 0.5288, 0.2625, 0.5032], ["O", 0.6007, 0.2536, 0.591], ["O", 0.4588, 0.4765, 0.7759], ["O", 0.2099, 0.7227, 0.5051], ["O", 0.9526, 0.2999, 0.9616], ["O", 0.9964, 0.5259, 0.8272], ["O", 0.4861, 0.5175, 0.8967], ["Y", 0.6343, 0.3427, 0.7761], ["O", 0.4559, 0.0137, 0.9216], ["Y", 0.6654, 0.0309, 0.829], ["O", 0.3534, 0.862, 0.4351], ["Ta", 0.432, 0.2048, 0.5987], ["O", 0.1352, 0.1056, 0.44], ["O", 0.69, 0.4721, 0.7326], ["O", 0.753, 0.2622, 0.4772], ["Ta", 0.3896, 0.8707, 0.9423], ["O", 0.1298, 0.0668, 0.5561], ["O", 0.9429, 0.8745, 0.6867], ["O", 0.2802, 0.2497, 0.7562], ["O", 0.1101, 0.126, 0.9813], ["O", 0.5666, 0.6092, 0.6757], ["Ta", 0.5146, 0.8842, 0.6157], ["Ta", 0.9522, 0.1743, 0.8446], ["O", 0.6314, 0.6191, 0.4403], ["Y", 0.8246, 0.8802, 0.5131], ["O", 0.0824, 0.652, 0.6678], ["Ta", 0.6269, 0.6236, 0.5575], ["O", 0.4123, 0.8517, 0.6551], ["O", 0.6046, 0.6034, 0.9901], ["O", 0.2961, 0.124, 0.6219], ["O", 0.2923, 0.9522, 0.8675], ["Y", 0.0825, 0.2153, 0.7571], ["O", 0.8336, 0.2698, 0.5657], ["O", 0.1249, 0.7085, 0.873], ["Y", 0.8564, 0.9228, 0.6322], ["O", 0.8322, 0.6553, 0.7003], ["O", 0.1439, 0.0324, 0.753]]}, "definitions": "The barrier for holes is the channel's valence edge less the insulator's, and that for electrons is the insulator's conduction edge less the channel's. By our own rule, the glass's valence edge passes over one filled level for every 20 anions, which in oxides usually puts it 0.2 to 0.7 eV under the highest, and with nitrogen can put it further. Its conduction edge passes over up to as many empty levels that are spread over fewer than ten atoms.", "run_times": ["r²SCAN and HSE06 on the channel's crystal in our DFT code (8 atoms): 44 s on 16 vCPUs (Intel Xeon).", "melt, quench and vibrations of the glass with PET-MAD, 6 runs (96 atoms): 1,650 to 1,811 s each on 4 vCPUs (AMD EPYC).", "r²SCAN relaxation of the glass in our DFT code, 6 runs (96 atoms): 253 to 549 s each on 16 vCPUs (AMD EPYC, Intel Xeon).", "levels of the glass in our DFT code, once with HSE06 and twice with dielectric-dependent PBE0, 6 runs (96 atoms): 205 to 773 s each on 16 vCPUs (AMD EPYC, Intel Xeon).", "melt and quench of the insulator on the channel with PET-MAD, 10 runs (232 atoms): 1,030 to 1,178 s each on 16 vCPUs (AMD EPYC).", "r²SCAN relaxation of the stack in our DFT code, 10 runs (232 atoms): 278 to 1,105 s each on 16 vCPUs (AMD EPYC, Intel Xeon)."]}